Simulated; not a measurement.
{"formula": "ScI4", "space_group": "P-1", "property": "electric field gradients and quadrupole couplings", "method": {"name": "r²SCAN+rVV10", "program": "dft", "known_error": "In our tests on 74 crystals, 83 quadrupole couplings of various elements lay typically 10% from the measured ones, and within 25% four times in five, though small ones can be far off."}, "notes": ["The gradients are for atoms at rest. Vzz is the tensor's principal value of largest size. A coupling is the size of eQVzz/h, for the isotope's tabulated quadrupole moment Q (Stone, IAEA, INDC(NDS)-0833, 2021). A site's number counts its element's sites in the structure's order.", "Spin–orbit coupling is left out, which can move the gradients at and beside I. In our tests it moved some heavy elements' by next to nothing, and Bi's in Bi₂Se₃ by over half.", "The remaining notes are on the crystal's structure and ground state.", "The gap of a halide in r²SCAN+rVV10 is typically 25 to 35% too narrow, by our tests."], "caution": "The crystal's structure or ground state is in some doubt; see the notes after the results.", "values": {"sites": {"Sc": {"Vzz_1e21_V_per_m2": -1.84, "asymmetry": 0.16, "isotope": "45Sc", "quadrupole_coupling_size_MHz": 9.81, "highest_NQR_line_MHz": 2.1}, "I1": {"Vzz_1e21_V_per_m2": -19.5, "asymmetry": 0.15, "Vzz_axis": "at 90° to its shortest bond (to Sc)", "isotope": "127I", "quadrupole_coupling_size_MHz": 325, "highest_NQR_line_MHz": 96.9}, "I2": {"Vzz_1e21_V_per_m2": 30.9, "asymmetry": 0.76, "Vzz_axis": "at 51° to its shortest bond (to Sc)", "isotope": "127I", "quadrupole_coupling_size_MHz": 514, "highest_NQR_line_MHz": 142}, "I3": {"Vzz_1e21_V_per_m2": 103, "asymmetry": 0.32, "Vzz_axis": "towards a neighbouring I", "isotope": "127I", "quadrupole_coupling_size_MHz": 1721, "highest_NQR_line_MHz": 506}, "I4": {"Vzz_1e21_V_per_m2": -16.8, "asymmetry": 0.32, "Vzz_axis": "at 86° to its shortest bond (to Sc)", "isotope": "127I", "quadrupole_coupling_size_MHz": 279, "highest_NQR_line_MHz": 82.1}}}, "structure": {"cell": {"a": 7.341, "b": 8.028, "c": 7.576, "alpha": 73.85, "beta": 90.61, "gamma": 84.92}, "sites": [["Sc", "2i", 0.2581, 0.3932, 0.0994], ["I", "2i", 0.0471, 0.7074, 0.0885], ["I", "2i", 0.1742, 0.1933, 0.4454], ["I", "2i", 0.4175, 0.031, 0.1599], ["I", "2i", 0.4207, 0.5043, 0.7487]], "relaxed_in": "r²SCAN+rVV10", "starting_structure": "a calculated one from the Alexandria database"}, "ground_state": {"method": "r²SCAN+rVV10", "program": "dft", "energy_above_hull_meV_per_atom": 57, "magnetic_order": "none"}, "notes_on_the_results": {"notes": ["By Löwdin's projections, I1's p orbital along the axis of Vzz holds 1.87 electrons, and the two across it 1.73 each on average; I2's p orbital along the axis of Vzz holds 1.63 electrons, and the two across it 1.83 each on average; I3's p orbital along the axis of Vzz holds 1.23 electrons, and the two across it 1.88 each on average. These counts move charge from anions to cations, so they compare only between sites with like neighbours, and to about 0.03 electron. In our tests such counts followed large changes of a gradient, but not always those of about 10%.", "The remaining notes are on the crystal's structure and ground state.", "The crystal's relaxation moved far from the starting structure."]}, "run_times": {"this_property": ["r²SCAN+rVV10 single point with electric field gradients (10 atoms, 96 k-points): 17 s on 16 vCPUs (Intel Xeon).", "r²SCAN+rVV10 single point (10 atoms, 96 k-points): 10 s on 16 vCPUs (AMD EPYC).", "Together these used 7.2 vCPU-minutes."]}}